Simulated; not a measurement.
{"formula": "Ba7Ga4Sb9", "space_group": "Pmmn", "property": "electric field gradients and quadrupole couplings", "method": {"name": "r²SCAN+rVV10", "program": "dft", "known_error": "In our tests on 74 crystals, 83 quadrupole couplings of various elements lay typically 10% from the measured ones, and within 25% four times in five, though small ones can be far off."}, "notes": ["The gradients are for atoms at rest. Vzz is the tensor's principal value of largest size. A coupling is the size of eQVzz/h, for the isotope's tabulated quadrupole moment Q (Stone, IAEA, INDC(NDS)-0833, 2021). A site's number counts its element's sites in the structure's order.", "Spin–orbit coupling is left out, which can move the gradients at and beside Sb. In our tests it moved some heavy elements' by next to nothing, and Bi's in Bi₂Se₃ by over half."], "caution": "Some of these results are doubtful; see the notes after them.", "values": {"sites": {"Ba1": {"Vzz_1e21_V_per_m2": 3.28, "asymmetry": 0.13, "isotope": "137Ba", "quadrupole_coupling_size_MHz": 18.7, "highest_NQR_line_MHz": 9.38}, "Ba2": {"Vzz_1e21_V_per_m2": 4.93, "asymmetry": 0.41, "isotope": "137Ba", "quadrupole_coupling_size_MHz": 28.1, "highest_NQR_line_MHz": 14.4}, "Ba3": {"Vzz_1e21_V_per_m2": 3.34, "asymmetry": 0.92, "isotope": "137Ba", "quadrupole_coupling_size_MHz": 19.0, "highest_NQR_line_MHz": 10.8}, "Ga1": {"Vzz_1e21_V_per_m2": -3.12, "asymmetry": 0.2, "isotope": "69Ga", "quadrupole_coupling_size_MHz": 12.9, "highest_NQR_line_MHz": 6.49}, "Ga2": {"Vzz_1e21_V_per_m2": 5.85, "asymmetry": 0.12, "isotope": "69Ga", "quadrupole_coupling_size_MHz": 24.2, "highest_NQR_line_MHz": 12.1}, "Sb1": {"Vzz_1e21_V_per_m2": -16.8, "asymmetry": 0.98, "isotope": "121Sb", "quadrupole_coupling_size_MHz": 221, "highest_NQR_line_MHz": 58.7}, "Sb2": {"Vzz_1e21_V_per_m2": -31.6, "asymmetry": 0.74, "Vzz_axis": "along b", "isotope": "121Sb", "quadrupole_coupling_size_MHz": 414, "highest_NQR_line_MHz": 114}, "Sb3": {"Vzz_1e21_V_per_m2": -29.4, "asymmetry": 0.71, "Vzz_axis": "along b", "isotope": "121Sb", "quadrupole_coupling_size_MHz": 386, "highest_NQR_line_MHz": 107}, "Sb4": {"Vzz_1e21_V_per_m2": 22.2, "asymmetry": 0.11, "Vzz_axis": "towards a neighbouring Ga", "isotope": "121Sb", "quadrupole_coupling_size_MHz": 291, "highest_NQR_line_MHz": 87.2}, "Sb5": {"Vzz_1e21_V_per_m2": -25.2, "asymmetry": 0.67, "Vzz_axis": "at 88° to its shortest bond (to Ga)", "isotope": "121Sb", "quadrupole_coupling_size_MHz": 331, "highest_NQR_line_MHz": 92.5}}}, "structure": {"origin_choice": 2, "cell": {"a": 10.848, "b": 18.107, "c": 7.133}, "sites": [["Ba", "2a", 0.25, 0.25, 0.0784], ["Ba", "4e", 0.25, 0.5355, 0.0398], ["Ba", "8g", 0.0214, 0.626, 0.5427], ["Ga", "4e", 0.25, 0.1231, 0.7417], ["Ga", "4f", 0.5697, 0.25, 0.9425], ["Sb", "2a", 0.25, 0.25, 0.5452], ["Sb", "2b", 0.25, 0.75, 0.3271], ["Sb", "2b", 0.25, 0.75, 0.79], ["Sb", "4e", 0.25, 0.008, 0.52], ["Sb", "8g", 0.0402, 0.118, 0.9542]], "relaxed_in": "r²SCAN+rVV10", "starting_structure": "a calculated one from the Materials Project"}, "ground_state": {"method": "r²SCAN+rVV10", "program": "dft", "energy_above_hull_meV_per_atom": 0, "magnetic_order": "none"}, "notes_on_the_results": {"notes": ["By Löwdin's projections, Sb2's p orbital along the axis of Vzz holds 1.45 electrons, and the two across it 1.07 each on average; Sb3's p orbital along the axis of Vzz holds 1.45 electrons, and the two across it 1.07 each on average; Sb5's p orbital along the axis of Vzz holds 1.42 electrons, and the two across it 1.12 each on average. These counts move charge from anions to cations, so they compare only between sites with like neighbours, and to about 0.03 electron. In our tests such counts followed large changes of a gradient, but not always those of about 10%.", "At Ba1, Ba2, Ba3, Ga1 and Ga2, a coarser mesh of k-points may change the gradient by up to a quarter, or by 0.04 × 10²¹ V/m² where it is small.", "Where the asymmetry is near 1, Vzz's sign and axis say little."]}, "run_times": {"this_property": ["r²SCAN+rVV10 single point with electric field gradients, 2 runs (40 atoms): 51 s (40 k-points) and 86 s (80 k-points) on 16 vCPUs (AMD EPYC).", "r²SCAN+rVV10 single point (40 atoms, 60 k-points): 2.0 min on 16 vCPUs (AMD EPYC).", "Together these used 68 vCPU-minutes."]}}